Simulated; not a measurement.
{"formula": "Ca3EuI8", "space_group": "R-3m", "property": "band gap", "method": {"name": "HSE06, without phonons or spin–orbit coupling, but for the values that name the coupling", "program": "our DFT code", "known_error": "In our tests on three rock-salt chalcogenides of divalent europium, HSE06's gap was 1 to 1.5 eV narrower than the measured one, and we have no test on its other compounds."}, "notes": ["With divalent europium this gap depends on the code: VASP's is usually about 0.3 eV narrower than our DFT code's.", "That is with the moments along c, and is only an estimate, since a magnet's band edges may be other states in the two methods.", "The remaining notes are on the crystal's structure and ground state.", "r²SCAN can make the volume of a compound of divalent Eu 5% too small.", "r²SCAN puts europium's filled 4f states too high, so the real gap may be much wider than r²SCAN's.", "r²SCAN+rVV10 can choose the wrong magnetic order, or give one to a crystal that really has none."], "caution": "The crystal's structure or ground state is in some doubt; see the notes after the results.", "values": {"band_gap_eV": 3.24, "gap_type": "direct", "valence_top_at": "Γ", "conduction_bottom_at": "Γ", "least_direct_gap_eV": 3.24, "band_gap_with_spin_orbit_eV": 2.93}, "structure": {"cell": {"a": 9.037, "c": 21.021}, "sites": [["Ca", "9d", 0.5, 0, 0.5], ["Eu", "3b", 0, 0, 0.5], ["I", "6c", 0, 0, 0.2504], ["I", "18h", 0.1622, 0.8378, 0.0817]], "relaxed_in": "r²SCAN+rVV10", "starting_structure": "a guess, made by putting other elements into another crystal's structure, and relaxing or resizing it with learned potentials"}, "ground_state": {"method": "r²SCAN+rVV10", "program": "our DFT code", "energy_above_hull_meV_per_atom": 7, "band_gap_eV": 1.2, "band_gap_with_spin_orbit_eV": 0.89, "magnetic_order": "ferromagnetic", "kind_of_order_is_decided_in_this_method": false}, "notes_on_the_results": {"notes": ["Both edges belong to the majority spin.", "The gap with spin–orbit coupling is HSE06's, less the 0.31 eV that the coupling takes from the gap in r²SCAN+rVV10 on this structure.", "The remaining notes are on the crystal's structure and ground state.", "The crystal's relaxation began in space group C2/m with 12 atoms in the primitive cell, and ended within 0.03 Å of the higher symmetry of space group R-3m.", "The magnetic order is undecided, since the lowest states are too close to rank with confidence. The spins lie 8.7 Å or more apart and hardly couple, so they would be paramagnetic at all but the lowest temperatures.", "The gap depends on the order: in r²SCAN+rVV10 and on the same k-points, another state, with opposed spins and no net moment, has a gap that is 0.06 eV wider."]}, "run_times": {"this_property": ["Our DFT code, HSE06 single point with band energies (12 atoms, 16 k-points, bands at 3 k-points, spin-polarised): 50 s on 16 vCPUs (Intel Xeon)."]}}